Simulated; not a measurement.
{"formula": "TiMnCu4Zn2", "space_group": "P4/mmm", "property": "magnetic ground state among collinear orders", "method": {"name": "r²SCAN", "program": "dft", "known_error": "On metals of V to Ni other than oxides and halides in our tests, it told rightly whether a magnet has a net moment or is an antiferromagnet in 82 of 96, made strong magnets' net moments 14% too large on average, and gave moments to 13 of 22 that have no magnetic order. Its competing phases and elements may have used any of our builds. Put on one zero, their energies agreed within 0.13 meV per atom in nine of ten, but about one magnetic run in fifty ended in another state."}, "notes": ["The moments are spins alone, and a site's is that within a sphere whose radius is about 0.4 of its atom's shortest bond.", "Plain r²SCAN's moments in the antiferromagnetic metals that we tested were about right where the measured ones are large, but 1 to 2 μB too high where those are about 2 μB or less. Plain r²SCAN also gives moments, small or large, to many metals that have no magnetic order."], "caution": "Some of these results are doubtful; see the notes after them.", "structure": {"cell": {"a": 4.233, "c": 5.789}, "sites": [["Ti", "1a", 0, 0, 0], ["Mn", "1d", 0.5, 0.5, 0.5], ["Cu", "4i", 0, 0.5, 0.2499], ["Zn", "1b", 0, 0, 0.5], ["Zn", "1c", 0.5, 0.5, 0]], "relaxed_in": "r²SCAN", "starting_structure": "a calculated one from the Open Quantum Materials Database"}, "values": {"magnetic_order": "antiferromagnetic", "kind_of_order_is_decided_in_this_method": true, "net_moment_μB_per_formula_unit": 0.0, "site_moments_μB": {"Mn": [3.86, -3.86]}, "list_of_orders": [{"order": "the ground state's order (spins opposed in none of the Mn–Mn pairs at 4.20 Å and all at 5.88 Å)", "energy_meV_per_magnetic_atom": -22}, {"order": "parallel spins", "energy_meV_per_magnetic_atom": 0}, {"order": "spins opposed in half of the Mn–Mn pairs at 4.20 Å and all at 5.88 Å", "energy_meV_per_magnetic_atom": 7.3}, {"order": "spins opposed in half of the Mn–Mn pairs at 4.20 Å and none at 5.88 Å", "energy_meV_per_magnetic_atom": 16.3}, {"order": "spins opposed in all of the Mn–Mn pairs at 4.20 Å and none at 5.88 Å", "energy_meV_per_magnetic_atom": 18.7}]}, "ground_state": {"method": "r²SCAN", "program": "dft", "energy_above_hull_meV_per_atom": 38}, "notes_on_the_results": {"notes": ["By their coarse meshes of k-points, the list's energies can be several meV off.", "Spins are parallel out to 4.23 Å, and opposed in all of the Mn–Mn pairs at 5.79 Å and in none at 5.99 Å. The spins form alternating (001) layers, 5.8 Å apart.", "This is the lowest state found from six collinear starts. The list's distances and energies, per Mn, are from rougher runs with fewer k-points, on the structure relaxed from parallel spins. With the two compared states relaxed and with the full k-points, this state lies 37 meV per Mn below parallel spins. The list leaves out further states, from +41 up."]}}